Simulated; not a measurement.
{"formula": "BaGe4O9", "space_group": "P321", "property": "surface energy and band edges", "of": {"face": "(1 0 -1 0)", "terminations": ["O, with GeO at 0.33 Å beneath it as cut", "O, with O at 0.13 Å and BaGe2O at 0.82 Å beneath it as cut"]}, "method": {"name": "r²SCAN on a slab, with HSE06 for the band edges that are marked so", "program": "dft", "known_error": "In our tests on ten faces, ionisation energies were on average 0.4 eV off in HSE06 and 0.8 in r²SCAN, and up to 1.1 and 1.7 too low (MgO), and seven faces' affinities 0.3 and 0.4 eV off on average, and up to 0.9 and 1.2; the surface energy is untested."}, "notes": ["The cut parts groups that share a corner in the crystal, and leaves the bridging O on only one of them. Such a face may bond again in a way that wasn't found, and lie much lower.", "The band edges are the crystal's own, and leave out the face's states in the gap, which either side may hold.", "The cut breaks 7.2 Ba–O (2.79 to 3.03 Å) and 7.2 Ge–O (1.74 to 1.87 Å) bonds per nm², for the two new faces together.", "The slab's two sides differ, so its energy and stress are their means, and any pair of numbers is in the order of the terminations.", "The slab is bare and stoichiometric. A learned potential (PET-OMat) chose its cut and starting positions, from which r²SCAN relaxed it, with its middle held. A reconstruction may have been missed.", "The remaining notes are on the crystal's structure and ground state.", "The gap in r²SCAN is typically 20 to 30% too narrow, by our tests."], "caution": "Some of these results are doubtful; see the notes after them.", "values": {"mean_surface_energy_J_per_m2": 1.28, "ionisation_energy_eV": [8.42, 8.33], "electron_affinity_eV": [4.38, 4.29], "ionisation_energy_hse06_eV": [9.26, 9.2], "electron_affinity_hse06_eV": [4.06, 4.0], "filled_surface_states_above_valence_top_eV": 1.36, "mean_tensile_surface_stress_averaged_over_directions_N_per_m": 0.5, "outer_atoms_move_out_from_slab_middle_A": [{"O": -0.74}, {"O": 0.3}]}, "structure": {"cell": {"a": 11.65, "c": 4.755}, "sites": [["Ba", "3e", 0.332, 0, 0], ["Ge", "1a", 0, 0, 0], ["Ge", "2d", "1/3", "2/3", 0.101], ["Ge", "3f", 0.821, 0, 0.5], ["Ge", "6g", 0.1498, 0.6625, 0.5916], ["O", "3f", 0.5179, 0, 0.5], ["O", "6g", 0.0636, 0.1518, 0.2352], ["O", "6g", 0.1115, 0.7868, 0.6916], ["O", "6g", 0.182, 0.5884, 0.8752], ["O", "6g", 0.2502, 0.5137, 0.3256]], "relaxed_in": "r²SCAN", "starting_structure": "a calculated one from the Materials Project", "slab": {"atoms": 126, "thickness_A": 30.3, "surface_cell": {"a": 4.76, "b": 11.65, "gamma": 90.0}}}, "ground_state": {"method": "r²SCAN", "program": "dft", "energy_above_hull_meV_per_atom": 0, "magnetic_order": "none"}, "notes_on_the_results": {"notes": ["Relaxing forms new Ge–O bonds of 1.90 Å in place of severed ones.", "It moves O atoms by up to 1.1 Å, so the values are of a face that has rearranged, and may no longer end as it was cut.", "The face's states suggest that broken Ge–O bonds are left dangling, and a face that rebonds can have a far lower energy and other band edges.", "Another cut of this face gives 1.32 J/m², as the mean of its two sides."]}, "run_times": {"this_property": ["The learned potential PET-OMat, first guess at the structure, which DFT may not use (42 atoms): 12 s on 4 vCPUs (AMD EPYC).", "The learned potential PET-OMat, screening and relaxations of candidate slabs, 6 runs: from 2.6 min (at most 128 atoms, 1 face) to 8.7 min (at most 128 atoms, 9 faces) on 16 vCPUs, summing to 27 min.", "r²SCAN single point, 21 runs: from 59 s (84 atoms, 6 k-points, cell with vacuum) to 73 min (126 atoms, 25 k-points, cell with vacuum) on 16 vCPUs, summing to 5.2 h.", "r²SCAN single point, 5 runs (42 atoms): from 43 s (25 k-points) to 73 s (30 k-points) on 4 vCPUs (AMD EPYC), summing to 5.0 min.", "r²SCAN single point, 9 runs (cell with vacuum): from 13 min (126 atoms, 36 k-points) to 2.4 h (210 atoms, 25 k-points) on 32 vCPUs (AMD EPYC), summing to 11 h.", "r²SCAN relaxation in a fixed cell, 7 runs (cell with vacuum): from 5.7 min (84 atoms, 8 k-points, 6 steps) to 68 min (126 atoms, 12 k-points, 5 steps) on 16 vCPUs (AMD EPYC), summing to 4.5 h.", "r²SCAN relaxation in a fixed cell, 2 runs (cell with vacuum): 58 min (126 atoms, 4 k-points, 27 steps) and 4.0 h (210 atoms, 12 k-points, 10 steps) on 32 vCPUs (AMD EPYC).", "r²SCAN single point with band energies, 2 runs (126 atoms, 10 k-points, bands at 22 k-points, cell with vacuum): 25 to 37 min each on 16 vCPUs (Intel Xeon).", "r²SCAN single point with band energies, 2 runs (42 atoms, bands at 1 k-point): 49 s (16 k-points) and 69 s (20 k-points) on 4 vCPUs (Intel Xeon).", "r²SCAN single point with band energies (210 atoms, 25 k-points, bands at 14 k-points, cell with vacuum): 2.8 h on 32 vCPUs (AMD EPYC).", "HSE06 single point with band energies (42 atoms, 16 k-points, bands at 1 k-point): 2.8 min on 16 vCPUs (Intel Xeon).", "HSE06 single point, 2 runs (84 atoms, 6 k-points, cell with vacuum): 80 min to 2.0 h each on 16 vCPUs.", "HSE06 single point (126 atoms, 4 k-points, cell with vacuum): 7.5 h on 32 vCPUs (Intel Xeon).", "Together these used 1061 vCPU-hours.", "These runs were for 8 cuts of its faces together."]}}